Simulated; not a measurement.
{"formula": "Sr6Mn2RuO12", "space_group": "C2/m", "property": "Bader charges", "method": {"name": "r²SCAN+U (U = 1.7 eV on Mn), with Bader's analysis of the density", "program": "our DFT code", "known_error": "In our tests on over 100 crystals, our DFT code's and VASP's mean charges of an element differed by 0.01 e in the median, and by about 0.3 e at most, in perchlorates, where our DFT code's match a calculation with all the electrons."}, "notes": ["Sites are numbered by element in the order of the structure's list, and are given only where an element's atoms differ by 0.05 e or more.", "A Bader charge is not an oxidation state: in a salt it's usually smaller, and in an alloy it also counts how the atoms share the space.", "Our own script averages the atoms' charges, and gives any maximum of the density on a bond between two like atoms of a non-metal or metalloid to those atoms.", "Electrons between the atoms, as in an electride, count as an atom's unless the density has a maximum there.", "The remaining notes are on the crystal's structure and ground state.", "r²SCAN+U can choose the wrong magnetic order, or give one to a crystal that really has none."], "caution": "The crystal's structure or ground state is in some doubt; see the notes after the results.", "structure": {"cell": {"a": 16.482, "b": 5.49, "c": 6.799, "beta": 113.8}, "sites": [["Sr", "4i", 0.1221, 0, 0.7159], ["Sr", "4i", 0.2176, 0, 0.2885], ["Sr", "4i", 0.4517, 0, 0.7091], ["Mn", "4i", 0.3318, 0, 0.9996], ["Ru", "2a", 0, 0, 0], ["O", "4e", 0.25, 0.25, 0], ["O", "4i", 0.0533, 0, 0.3193], ["O", "4i", 0.2814, 0, 0.6867], ["O", "4i", 0.3857, 0, 0.3135], ["O", "8j", 0.0824, 0.2486, 0]], "relaxed_in": "r²SCAN+U (U = 1.7 eV on Mn)", "starting_structure": "a guess, made by putting other elements into another crystal's structure, and relaxing or resizing it with learned potentials"}, "values": {"mean_charges_e": {"Sr": 1.6, "Mn": 1.9, "Ru": 2.07, "O": -1.29}, "charges_of_unlike_sites_e": {"O1": -1.27, "O2": -1.29, "O3": -1.37, "O4": -1.37, "O5": -1.21}, "mean_basin_volumes_Å3": {"Sr": 16.2, "Mn": 6.9, "Ru": 9.4, "O": 13.4}}, "ground_state": {"method": "r²SCAN+U", "program": "our DFT code", "energy_above_hull_meV_per_atom": 0, "magnetic_order": "ferrimagnetic"}, "notes_on_the_results": {"notes": ["The remaining notes are on the crystal's structure and ground state.", "The crystal comes out as a metal with its U, which suits insulators: a U favours moments, and an order of charges or orbitals that would open a gap can be missed.", "The ground state leaves out spin–orbit coupling, which is strong on Ru, and can change or remove the moments, and with them the order and any gap."]}, "run_times": {"this_property": ["Our DFT code, r²SCAN+U single point with Bader charges (21 atoms, 480 k-points, spin-polarised): 2.3 min on 16 vCPUs (AMD EPYC)."]}}